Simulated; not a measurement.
{"formula": "Pt6AuZn5", "space_group": "Immm", "property": "electric field gradients and quadrupole couplings", "method": {"name": "r²SCAN", "program": "dft", "known_error": "These runs use's own PAW data, which differ from the ground state's."}, "notes": ["The gradients are for atoms at rest. Vzz is the tensor's principal value of largest size. A coupling is the size of eQVzz/h, for the isotope's tabulated quadrupole moment Q (Stone, IAEA, INDC(NDS)-0833, 2021). A site's number counts its element's sites in the structure's order.", "Spin–orbit coupling is left out, which can move the gradients at and beside Pt and Au. In our tests it moved some heavy elements' by next to nothing, and Bi's in Bi₂Se₃ by over half."], "caution": "Some of these results are doubtful; see the notes after them.", "structure": {"cell": {"a": 4.05, "b": 7.166, "c": 12.029}, "sites": [["Pt", "4g", 0, 0.2716, 0], ["Pt", "8l", 0, 0.2359, 0.3301], ["Au", "2b", 0, 0.5, 0.5], ["Zn", "2c", 0.5, 0.5, 0], ["Zn", "4i", 0, 0, 0.1588], ["Zn", "4j", 0.5, 0, 0.3265]], "relaxed_in": "r²SCAN", "starting_structure": "a calculated one from the Alexandria database"}, "values": {"sites": {"Pt1": {"Vzz_1e21_V_per_m2": -10.6, "asymmetry": 0.97}, "Pt2": {"Vzz_1e21_V_per_m2": 17.1, "asymmetry": 0.26}, "Au": {"Vzz_1e21_V_per_m2": -8.05, "asymmetry": 0.12, "Vzz_axis": "along b", "isotope": "197Au", "quadrupole_coupling_size_MHz": 107, "highest_NQR_line_MHz": 53.4}, "Zn1": {"Vzz_1e21_V_per_m2": 2.76, "asymmetry": 0.54, "isotope": "67Zn", "quadrupole_coupling_size_MHz": 8.14, "highest_NQR_line_MHz": 2.32}, "Zn2": {"Vzz_1e21_V_per_m2": 2.26, "asymmetry": 0.55, "isotope": "67Zn", "quadrupole_coupling_size_MHz": 6.66, "highest_NQR_line_MHz": 1.9}, "Zn3": {"Vzz_1e21_V_per_m2": -2.54, "asymmetry": 0.48, "isotope": "67Zn", "quadrupole_coupling_size_MHz": 7.49, "highest_NQR_line_MHz": 2.16}}}, "ground_state": {"method": "r²SCAN", "program": "dft", "energy_above_hull_meV_per_atom": 11, "magnetic_order": "none"}, "notes_on_the_results": {"notes": ["At Au, a coarser mesh of k-points changes the gradient by 6%.", "By Löwdin's projections in the DFT code, Au's d orbitals hold 9.72 electrons, and dxy + dx²−y² − (dxz + dyz)/2 − dz² is +0.03, with z along the axis of Vzz. These counts move charge from anions to cations, so they compare only between sites with like neighbours, and to about 0.03 electron. A positive imbalance makes Vzz more positive, but uneven p orbitals, which aren't counted, often outweigh it.", "The gradient at Pt1 and Pt2 is what is left of large parts that cancel.", "The gradient at Au is less sure than the known error says. Those of linear gold(I) were 11 to 38% too small, and those of square-planar gold(III) up to 1.9 mm/s off, most of all where the measured one is near zero.", "At Pt1, Pt2, Zn1, Zn2 and Zn3, a coarser mesh of k-points may change the gradient by up to a quarter, or by 0.04 × 10²¹ V/m² where it is small.", "We haven't compared a gradient at Pt1 and Pt2 with measurement, so the known error doesn't cover it.", "Where the asymmetry is near 1, Vzz's sign and axis say little."]}, "run_times": {"this_property": ["r²SCAN single point with electric field gradients (12 atoms, 1,080 k-points): 61 s on 4 vCPUs (Intel Xeon).", "r²SCAN single point with electric field gradients on a coarser k-mesh as a check (12 atoms, 480 k-points): 70 s on 4 vCPUs (Intel Xeon).", "r²SCAN single point (12 atoms, 480 k-points): 55 s on 4 vCPUs (AMD EPYC).", "Together these used 12 vCPU-minutes."]}}